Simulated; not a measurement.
{"formula": "In2S3", "space_group": "I4_1/amd", "property": "a calculation that gave no result", "of": {"calculation": "a search for hops corrected by DFT", "settings": {"ion": "In", "by": "interstitial", "directions": 1}}, "method": {"name": "a search for hops corrected by DFT, for the crystal as relaxed in r²SCAN", "program": "UPET 0.3.1, and the DFT code"}, "notes": ["The remaining notes are on the crystal's structure and ground state.", "The gap in r²SCAN is typically 20 to 30% too narrow, by our tests."], "structure": {"origin_choice": 2, "cell": {"a": 7.678, "c": 32.653}, "sites": [["In", "8c", 0, 0, 0], ["In", "8e", 0, 0.25, 0.2045], ["In", "16h", 0, 0.018, 0.6679], ["S", "16h", 0, 0.0066, 0.7493], ["S", "16h", 0, 0.0118, 0.0778], ["S", "16h", 0, 0.0217, 0.4129]], "relaxed_in": "r²SCAN", "starting_structure": "a measured one from the Crystallography Open Database"}, "ground_state": {"method": "r²SCAN", "program": "dft", "energy_above_hull_meV_per_atom": 0, "magnetic_order": "none"}, "notes_on_the_results": {"notes": ["No barrier is given for interstitial In, since DFT moves the interstitial's atoms so far from the learned potential's places that it may be another one. The search ran in the learned potential PET-MAD, in a supercell of 80 atoms that repeats every 10.9 Å, with the crystal's lattice held. The interstitial is made by adding In³⁺, against a uniform background charge. A real interstitial may take a lower charge than that. As the potential relaxes it in this supercell, without DFT, the interstitial can rest in several forms. Form A is at (0.00, 0.75, 0.12), with 4 S at 2.50 Å. Form B, which is 0.70 eV higher, is at (0.00, 0.57, 0.15), with 3 S at 2.58 Å and 1 In at 2.89 Å. In r²SCAN, form A is the lowest, and form B is as low. As DFT relaxed form B, an atom moved 1.6 Å, so its energy may be another form's. Energies are counted from the interstitial's lowest form, and the potential's values, in the same supercell, are in brackets. Those values, all of the potential's other figures below and the lengths of the hops come from structures that the potential relaxed and DFT didn't. The interstitial's hops calculated in r²SCAN are one from form A to form B, in which 2 atoms move together, by 4.63 and 3.00 Å, with its saddle at 1.47 eV (1.16); one from form A to form B, of 1.64 Å in the bc plane, at 4.54 eV (0.77). DFT's steps broke off before they had settled the saddle at 4.54 eV, so that energy is only the last step's, and is no result. For the lowest interstitial, DFT's energy is that of a structure which the potential relaxed and DFT didn't. The potential's own energies, on structures that it relaxed and DFT didn't, give 1.16 eV in this supercell. DFT has no energy for the saddle that limits the path, so none of its figures counts as a value. DFT starts each form from the potential's structure, and can relax it into another, so two forms with one energy in DFT may have become the same. The potential's own figures are also in doubt, since the interstitial's forms shift against each other by 0.70 eV between supercells of 80 and 320 atoms. Within one search, any second potential only recalculates the energies, with no atom moved, and its figures aren't given here."]}, "run_times": {"this_calculation": ["The learned potential PET-MAD, relaxations and nudged elastic bands for an interstitial's hops, then single points of the smaller cell in PET-OMat (81 atoms, at least 3 paths, minima and saddles relaxed again with 321 atoms): 11 min on 16 vCPUs (AMD EPYC).", "The learned potential PET-MAD, finite-difference Hessian to precondition DFT's steps, 4 runs (81 atoms): 86 to 94 s each on 4 vCPUs (AMD EPYC), summing to 6.1 min.", "r²SCAN single point, 26 runs (81 atoms, 1 k-point, charged cell): 30 to 46 s each on 4 vCPUs (AMD EPYC), summing to 16 min.", "Together these used 4.5 vCPU-hours."]}}